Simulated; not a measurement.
{"formula": "MgPt2Zn3Si2", "space_group": "P3m1", "property": "orbital make-up of the electronic states", "method": {"name": "r²SCAN, with Löwdin's projections of the states", "program": "our DFT code", "known_error": "In our tests on 61 crystals, our DFT code and VASP agreed within 0.05 eV on a centre and 1 point on a share nine times in ten, but another choice of orbitals often changes a share by 10 to 60% of itself, and typically moves a centre by 0.1 eV, or by 0.3 for an early metal's d and 0.7 for a metal's p."}, "notes": ["Our DFT code projects the states on free atoms' orbitals, made orthogonal by Löwdin's method, and our own script averages over energy, so counts and shares are approximate.", "A shell's centre is the mean energy of the middle 80% of its filled states, over all its element's atoms, and its marks are the means around their 10% and 90% points. Its count includes its share of the bonds, so a formally empty shell has one too.", "In our tests against measurement (in arXiv:1505.05245 and arXiv:2007.11150), r²SCAN put the d states of Zn and Cd 1.6 to 3.2 eV too high.", "Energies are from the Fermi level, and states are counted down to −12 eV, or −17 for Zn 3d and Si 3p. A shell may have gaps between its marks, so its centre is a mean and needn't be a level. Weight in a distant band can pull a mark far out, and the centre too.", "Densities of states are of both spins, and are converged to about 5%, except beside narrow peaks and in dips. Those at the Fermi level are averaged over about 0.1 eV, so beside a steep edge they take in its tail.", "These states are calculated without spin–orbit coupling, which would split Pt 5d."], "caution": "Some of these results are doubtful; see the notes after them.", "structure": {"cell": {"a": 4.187, "c": 8.114}, "sites": [["Mg", "1a", 0, 0, 0], ["Pt", "1a", 0, 0, 0.3325], ["Pt", "1b", "1/3", "2/3", 0.8271], ["Zn", "1a", 0, 0, 0.654], ["Zn", "1b", "1/3", "2/3", 0.1648], ["Zn", "1b", "1/3", "2/3", 0.5017], ["Si", "1c", "2/3", "1/3", 0.319], ["Si", "1c", "2/3", "1/3", 0.819]], "relaxed_in": "r²SCAN", "starting_structure": "a calculated one from the Open Quantum Materials Database"}, "values": {"filled_shells": {"Pt 5d": {"electrons_per_atom": 9.1, "centre_eV": -5.27, "lower_mark_eV": -7.5, "upper_mark_eV": -3.2}, "Zn 3d": {"electrons_per_atom": 10.0, "centre_eV": -8.41, "lower_mark_eV": -8.8, "upper_mark_eV": -7.6}, "Si 3p": {"electrons_per_atom": 3.5, "centre_eV": -4.71, "lower_mark_eV": -8.5, "upper_mark_eV": -1.3}}, "states_at_the_fermi_level_per_eV_per_atom": 0.23, "mean_states_per_eV_per_atom_in_ranges_from_the_fermi_level": {"−1.5 to 0 eV": 0.15, "−0.3 to 0 eV": 0.18, "0 to 0.3 eV": 0.33, "0 to 1.5 eV": 0.37}, "shares_at_the_fermi_level_percent": {"Si 3p": 43, "Pt 5d": 16, "Zn 3d": 1, "the rest": 40}, "states_at_the_fermi_level_per_eV_per_atom_of_its_element": {"Pt 5d": 0.15, "Zn 3d": 0.006, "Si 3p": 0.38}}, "ground_state": {"method": "r²SCAN", "program": "our DFT code", "energy_above_hull_meV_per_atom": 62, "magnetic_order": "none"}, "notes_on_the_results": {"notes": ["Within 1.5 eV of the Fermi level the density of states, per eV and atom and averaged over about 0.1 eV, is highest (0.54) at +1.05 eV. Within 1.5 eV of the Fermi level it is lowest (0.12) at −1.00 eV.", "The rest of the states lies in shells that aren't named, such as most elements' outer s, or in no orbital, as between the atoms. At the Fermi level it is so large that the named shells are a poor description. Most metals' empty p shells aren't projected on, so their neighbours' counts and shares take in part of that weight."]}, "run_times": {"this_property": ["Our DFT code, r²SCAN single point with density of states (8 atoms, 500 k-points, 2,592-point k-mesh for the density of states): 25 s on 16 vCPUs (AMD EPYC)."]}}